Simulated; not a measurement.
{"material": "Ge/Si₀.₆₅₆₂₅Ge₀.₃₄₃₇₅ on Ge(110)", "family": "junctions of silicon, germanium and tin", "design": {"substrate": "Ge", "face": "110", "first": "Ge", "second": "Si0.65625Ge0.34375"}, "junction": "Ge/Si₀.₆₅₆₂₅Ge₀.₃₄₃₇₅ on Ge(110)", "substrate": "Ge", "face": "110", "method": "VASP. Each layer is strained to the substrate's lattice and relaxed in r²SCAN+rVV10. Its band edges are HSE06's, plus the shift that spin–orbit coupling gives the valence edge in r²SCAN. A superlattice of the two, relaxed in r²SCAN, lines them up. An alloy's conduction edge is the centre of its lowest unfolded valley. Its valence edge comes from the centre of its cell's three top levels, split again by the standard three-band formula, with its parents' calculated splitting under this strain and the cell's own strength of spin–orbit coupling.", "check_against_measurements": {"summary": "Against 19 measured junctions on (001), the barrier for holes missed by 0.10 eV on average, which passed narrowly. Most were measured by only one laboratory each, 17 have pure silicon as one side, and only three differ in tin, by up to 10%. The four barriers for electrons all join silicon to alloys with at most 35% germanium, so those in germanium-rich or tin alloys are unchecked, as are junctions of germanium with its tin alloys, the (110) face and the gaps.", "properties": {"barrier for holes": {"bar": "met", "least_change_taken_as_resolved": "0.2 eV"}, "barrier for electrons": {"bar": "missed, with only four measured junctions against the six needed, though those were 0.05 eV off on average", "least_change_taken_as_resolved": "0.2 eV"}}}, "limits": "The atoms are at rest and the interfaces abrupt. Each layer is taken as coherent and uniform, whether or not it could be grown so. This method's gaps are mostly too small, by up to about 0.3 eV in cubic III–V compounds, 0.5 in cubic II–VI ones and 0.9 in ZnO, so it can close a narrow gap that is really open. Against the centre of the top levels in cells of 256 atoms, in r²SCAN without spin–orbit coupling, an alloy's valence edge was mostly within 0.04 eV, but up to 0.12 too low in alloys of very unlike anions, whose highest, partly localised level lay up to 0.18 above it. The small cell also mixes the valleys, so the conduction edge can lie 0.3 eV above the cell's lowest level, and is then uncertain by about 0.1.", "definition": "A barrier is the step in energy that a carrier meets in passing from the first layer into the second, as the mean of the superlattice's two interfaces. For electrons it is the second layer's conduction edge less the first's, and for holes the first layer's valence edge less the second's.", "barriers_eV": {"HSE06": {"electrons": -0.245, "holes": 0.305}, "HSE06 with spin–orbit coupling": {"electrons": -0.245, "holes": 0.39}}, "alignment_as_calculated": "of type II, with electrons in the second layer and holes in the first, whose edges lie 0.47 eV apart", "first_layer": {"material": "Ge", "cell": "four atoms", "unstrained_a_by_Vegards_law_A": 5.65, "mean_strain_in_plane_percent": 0.0, "strain_along_growth_axis_percent": -0.0, "mean_tensile_stress_in_plane_GPa": -0.1, "mean_bond_lengths_A": {"Ge–Ge": 2.447}, "band_gap_eV": {"HSE06": 0.812, "HSE06 with spin–orbit coupling": 0.716}, "HSE06_valleys_above_conduction_edge_eV": {"L": [-0.0, -0.0, 0.0, 0.0], "Γ": [0.09], "Δ": [0.24, 0.24, 0.24], "X": [0.44, 0.44, 0.44]}, "r2SCAN_splitting_of_top_two_valence_bands_eV": 0.0, "structure_before_relaxing": {"cell_A": [[3.995, 0.0, 0.0], [0.0, 5.65, 0.0], [0.0, 0.0, 3.995]], "symbols": ["Ge", "Ge", "Ge", "Ge"], "positions_A": [[0.0, 0.0, 0.999], [0.0, 1.412, 2.996], [1.998, 2.825, 2.996], [1.998, 4.238, 0.999]]}, "structure_after_relaxing": {"cell_A": [[3.995, 0.0, 0.0], [0.0, 5.65, 0.0], [0.0, 0.0, 3.995]], "symbols": ["Ge", "Ge", "Ge", "Ge"], "positions_A": [[0.0, 0.0, 0.999], [0.0, 1.412, 2.996], [1.998, 2.825, 2.996], [1.998, 4.238, 0.999]]}}, "second_layer": {"material": "Si0.65625Ge0.34375", "cell": "one special quasirandom structure of 32 atoms", "unstrained_a_by_Vegards_law_A": 5.507, "mean_strain_in_plane_percent": 2.6, "strain_along_growth_axis_percent": -1.23, "mean_tensile_stress_in_plane_GPa": 5.3, "mean_bond_lengths_A": {"Ge–Ge": 2.474, "Si–Ge": 2.424, "Si–Si": 2.393}, "band_gap_eV": {"HSE06": 0.872, "HSE06 with spin–orbit coupling": 0.861}, "HSE06_valleys_above_conduction_edge_eV": {"Δ": [0.0, 0.0, 0.04], "X": [0.13, 0.13, 0.01], "L": [0.26, 0.24, 0.6, 0.63], "Γ": [1.29]}, "splitting_of_top_two_valence_bands_from_its_parents_under_this_strain_eV": 0.284, "small_cells_own_highest_level_above_the_valence_edge_eV": 0.005, "structure_before_relaxing": {"cell_A": [[7.99, 0.0, 0.0], [0.0, 11.3, 0.0], [0.0, 0.0, 7.669]], "symbols": ["Si", "Si", "Si", "Ge", "Si", "Ge", "Ge", "Si", "Si", "Si", "Si", "Si", "Si", "Si", "Si", "Ge", "Ge", "Ge", "Ge", "Si", "Ge", "Si", "Ge", "Si", "Ge", "Si", "Si", "Si", "Si", "Si", "Ge", "Si"], "positions_A": [[0.0, 0.0, 0.959], [0.0, 1.412, 2.876], [1.998, 2.825, 2.876], [1.998, 4.238, 0.959], [0.0, 0.0, 4.793], [0.0, 1.412, 6.711], [1.998, 2.825, 6.711], [1.998, 4.238, 4.793], [0.0, 5.65, 0.959], [0.0, 7.062, 2.876], [1.998, 8.475, 2.876], [1.998, 9.888, 0.959], [0.0, 5.65, 4.793], [0.0, 7.062, 6.711], [1.998, 8.475, 6.711], [1.998, 9.888, 4.793], [3.995, 0.0, 0.959], [3.995, 1.412, 2.876], [5.993, 2.825, 2.876], [5.993, 4.238, 0.959], [3.995, 0.0, 4.793], [3.995, 1.412, 6.711], [5.993, 2.825, 6.711], [5.993, 4.238, 4.793], [3.995, 5.65, 0.959], [3.995, 7.062, 2.876], [5.993, 8.475, 2.876], [5.993, 9.888, 0.959], [3.995, 5.65, 4.793], [3.995, 7.062, 6.711], [5.993, 8.475, 6.711], [5.993, 9.888, 4.793]]}, "structure_after_relaxing": {"cell_A": [[7.99, 0.0, 0.0], [0.0, 11.3, 0.0], [0.0, 0.0, 7.692]], "symbols": ["Si", "Si", "Si", "Ge", "Si", "Ge", "Ge", "Si", "Si", "Si", "Si", "Si", "Si", "Si", "Si", "Ge", "Ge", "Ge", "Ge", "Si", "Ge", "Si", "Ge", "Si", "Ge", "Si", "Si", "Si", "Si", "Si", "Ge", "Si"], "positions_A": [[0.007, -0.045, 0.995], [0.022, 1.402, 2.89], [1.96, 2.82, 2.914], [1.966, 4.261, 0.992], [-0.022, -0.028, 4.776], [-0.008, 1.376, 6.728], [2.015, 2.815, 6.702], [1.992, 4.278, 4.779], [-0.023, 5.671, 0.964], [-0.007, 7.074, 2.885], [1.99, 8.432, 2.864], [1.971, 9.852, 0.963], [0.006, 5.654, 4.804], [0.022, 7.048, 6.73], [1.982, 8.43, 6.751], [1.966, 9.863, 4.807], [3.987, -0.046, 0.944], [3.972, 1.456, 2.884], [6.032, 2.848, 2.885], [6.024, 4.287, 0.962], [4.02, -0.027, 4.825], [4.004, 1.422, 6.732], [5.976, 2.847, 6.73], [5.996, 4.308, 4.807], [4.02, 5.67, 0.973], [4.002, 7.108, 2.909], [6.001, 8.461, 2.892], [6.019, 9.882, 0.991], [3.988, 5.658, 4.794], [3.973, 7.079, 6.706], [6.008, 8.458, 6.722], [6.024, 9.89, 4.778]]}}, "superlattice_before_relaxing": {"cell_A": [[7.99, 0.0, 0.0], [0.0, 11.3, 0.0], [0.0, 0.0, 31.365]], "symbols": ["Ge", "Ge", "Ge", "Ge", "Ge", "Ge", "Ge", "Ge", "Ge", "Ge", "Ge", "Ge", "Ge", "Ge", "Ge", "Ge", "Ge", "Ge", "Ge", "Ge", "Ge", "Ge", "Ge", "Ge", "Ge", "Ge", "Ge", "Ge", "Ge", "Ge", "Ge", "Ge", "Ge", "Ge", "Ge", "Ge", "Ge", "Ge", "Ge", "Ge", "Ge", "Ge", "Ge", "Ge", "Ge", "Ge", "Ge", "Ge", "Ge", "Ge", "Ge", "Ge", "Ge", "Ge", "Ge", "Ge", "Ge", "Ge", "Ge", "Ge", "Ge", "Ge", "Ge", "Ge", "Si", "Si", "Si", "Ge", "Si", "Ge", "Ge", "Si", "Si", "Si", "Si", "Si", "Si", "Si", "Si", "Ge", "Ge", "Ge", "Ge", "Si", "Ge", "Si", "Ge", "Si", "Ge", "Si", "Si", "Si", "Si", "Si", "Ge", "Si", "Si", "Si", "Si", "Ge", "Si", "Ge", "Ge", "Si", "Si", "Si", "Si", "Si", "Si", "Si", "Si", "Ge", "Ge", "Ge", "Ge", "Si", "Ge", "Si", "Ge", "Si", "Ge", "Si", "Si", "Si", "Si", "Si", "Ge", "Si"], "positions_A": [[7.99, 0.0, 0.999], [7.99, 1.412, 2.996], [1.998, 2.825, 2.996], [1.998, 4.238, 0.999], [7.99, 0.0, 4.994], [7.99, 1.412, 6.992], [1.998, 2.825, 6.992], [1.998, 4.238, 4.994], [7.99, 0.0, 8.989], [7.99, 1.412, 10.987], [1.998, 2.825, 10.987], [1.998, 4.238, 8.989], [7.99, 0.0, 12.984], [7.99, 1.412, 14.982], [1.998, 2.825, 14.982], [1.998, 4.238, 12.984], [7.99, 5.65, 0.999], [7.99, 7.062, 2.996], [1.998, 8.475, 2.996], [1.998, 9.888, 0.999], [7.99, 5.65, 4.994], [7.99, 7.062, 6.992], [1.998, 8.475, 6.992], [1.998, 9.888, 4.994], [7.99, 5.65, 8.989], [7.99, 7.062, 10.987], [1.998, 8.475, 10.987], [1.998, 9.888, 8.989], [7.99, 5.65, 12.984], [7.99, 7.062, 14.982], [1.998, 8.475, 14.982], [1.998, 9.888, 12.984], [3.995, 0.0, 0.999], [3.995, 1.412, 2.996], [5.993, 2.825, 2.996], [5.993, 4.238, 0.999], [3.995, 0.0, 4.994], [3.995, 1.412, 6.992], [5.993, 2.825, 6.992], [5.993, 4.238, 4.994], [3.995, 0.0, 8.989], [3.995, 1.412, 10.987], [5.993, 2.825, 10.987], [5.993, 4.238, 8.989], [3.995, 0.0, 12.984], [3.995, 1.412, 14.982], [5.993, 2.825, 14.982], [5.993, 4.238, 12.984], [3.995, 5.65, 0.999], [3.995, 7.062, 2.996], [5.993, 8.475, 2.996], [5.993, 9.888, 0.999], [3.995, 5.65, 4.994], [3.995, 7.062, 6.992], [5.993, 8.475, 6.992], [5.993, 9.888, 4.994], [3.995, 5.65, 8.989], [3.995, 7.062, 10.987], [5.993, 8.475, 10.987], [5.993, 9.888, 8.989], [3.995, 5.65, 12.984], [3.995, 7.062, 14.982], [5.993, 8.475, 14.982], [5.993, 9.888, 12.984], [0.007, 11.255, 16.976], [0.022, 1.402, 18.87], [1.96, 2.82, 18.895], [1.966, 4.261, 16.973], [7.968, 11.272, 20.756], [7.982, 1.376, 22.708], [2.015, 2.815, 22.682], [1.992, 4.278, 20.76], [7.968, 5.671, 16.944], [7.984, 7.074, 18.865], [1.99, 8.432, 18.845], [1.971, 9.852, 16.943], [0.006, 5.654, 20.784], [0.022, 7.048, 22.71], [1.982, 8.43, 22.731], [1.966, 9.863, 20.787], [3.987, 11.254, 16.925], [3.972, 1.456, 18.865], [6.032, 2.848, 18.866], [6.024, 4.287, 16.943], [4.02, 11.273, 20.805], [4.004, 1.422, 22.712], [5.976, 2.847, 22.711], [5.996, 4.308, 20.787], [4.02, 5.67, 16.954], [4.002, 7.108, 18.889], [6.001, 8.461, 18.873], [6.019, 9.882, 16.971], [3.988, 5.658, 20.775], [3.973, 7.079, 22.686], [6.008, 8.458, 22.703], [6.024, 9.89, 20.758], [0.007, 11.255, 24.668], [0.022, 1.402, 26.563], [1.96, 2.82, 26.587], [1.966, 4.261, 24.665], [7.968, 11.272, 28.448], [7.982, 1.376, 30.4], [2.015, 2.815, 30.375], [1.992, 4.278, 28.452], [7.968, 5.671, 24.637], [7.984, 7.074, 26.557], [1.99, 8.432, 26.537], [1.971, 9.852, 24.635], [0.006, 5.654, 28.477], [0.022, 7.048, 30.402], [1.982, 8.43, 30.424], [1.966, 9.863, 28.48], [3.987, 11.254, 24.617], [3.972, 1.456, 26.557], [6.032, 2.848, 26.558], [6.024, 4.287, 24.635], [4.02, 11.273, 28.498], [4.004, 1.422, 30.404], [5.976, 2.847, 30.403], [5.996, 4.308, 28.48], [4.02, 5.67, 24.646], [4.002, 7.108, 26.581], [6.001, 8.461, 26.565], [6.019, 9.882, 24.663], [3.988, 5.658, 28.467], [3.973, 7.079, 30.379], [6.008, 8.458, 30.395], [6.024, 9.89, 28.45]]}, "superlattice_after_relaxing": {"cell_A": [[7.99, 0.0, 0.0], [0.0, 11.3, 0.0], [0.0, 0.0, 31.365]], "symbols": ["Ge", "Ge", "Ge", "Ge", "Ge", "Ge", "Ge", "Ge", "Ge", "Ge", "Ge", "Ge", "Ge", "Ge", "Ge", "Ge", "Ge", "Ge", "Ge", "Ge", "Ge", "Ge", "Ge", "Ge", "Ge", "Ge", "Ge", "Ge", "Ge", "Ge", "Ge", "Ge", "Ge", "Ge", "Ge", "Ge", "Ge", "Ge", "Ge", "Ge", "Ge", "Ge", "Ge", "Ge", "Ge", "Ge", "Ge", "Ge", "Ge", "Ge", "Ge", "Ge", "Ge", "Ge", "Ge", "Ge", "Ge", "Ge", "Ge", "Ge", "Ge", "Ge", "Ge", "Ge", "Si", "Si", "Si", "Ge", "Si", "Ge", "Ge", "Si", "Si", "Si", "Si", "Si", "Si", "Si", "Si", "Ge", "Ge", "Ge", "Ge", "Si", "Ge", "Si", "Ge", "Si", "Ge", "Si", "Si", "Si", "Si", "Si", "Ge", "Si", "Si", "Si", "Si", "Ge", "Si", "Ge", "Ge", "Si", "Si", "Si", "Si", "Si", "Si", "Si", "Si", "Ge", "Ge", "Ge", "Ge", "Si", "Ge", "Si", "Ge", "Si", "Ge", "Si", "Si", "Si", "Si", "Si", "Ge", "Si"], "positions_A": [[7.994, -0.014, 0.986], [7.993, 1.407, 2.985], [1.999, 2.829, 2.992], [2.002, 4.242, 0.994], [7.99, 0.006, 4.994], [7.99, 1.415, 6.996], [1.997, 2.829, 6.994], [1.997, 4.237, 4.993], [7.991, 0.003, 8.998], [7.991, 1.418, 10.998], [1.999, 2.832, 10.992], [1.997, 4.241, 8.992], [7.988, 0.007, 12.997], [7.987, 1.377, 15.028], [1.988, 2.815, 14.995], [1.996, 4.234, 12.998], [7.994, 5.668, 0.97], [7.992, 7.068, 2.984], [2.0, 8.485, 2.992], [2.004, 9.855, 0.96], [7.99, 5.654, 4.986], [7.99, 7.064, 6.989], [1.997, 8.478, 6.992], [1.997, 9.893, 4.994], [7.991, 5.656, 8.993], [7.991, 7.063, 10.999], [1.998, 8.478, 10.999], [1.998, 9.887, 8.995], [7.989, 5.654, 13.002], [7.986, 7.054, 15.014], [1.985, 8.496, 15.014], [1.996, 9.892, 12.999], [3.991, 0.014, 0.973], [3.993, 1.406, 2.99], [5.992, 2.827, 2.99], [5.989, 4.253, 0.999], [3.996, 0.005, 4.994], [3.996, 1.415, 6.992], [5.994, 2.829, 6.995], [5.994, 4.235, 4.993], [3.995, 0.002, 8.989], [3.995, 1.416, 10.984], [5.992, 2.831, 10.994], [5.993, 4.241, 8.994], [3.998, 0.01, 12.983], [4.0, 1.408, 14.989], [6.004, 2.838, 15.018], [5.994, 4.232, 13.001], [3.992, 5.681, 0.97], [3.994, 7.066, 2.99], [5.99, 8.482, 2.995], [5.987, 9.877, 0.983], [3.996, 5.65, 4.988], [3.996, 7.064, 6.988], [5.993, 8.478, 6.994], [5.993, 9.891, 4.995], [3.995, 5.655, 8.991], [3.995, 7.06, 10.996], [5.992, 8.476, 10.999], [5.993, 9.887, 8.997], [3.996, 5.658, 13.004], [3.997, 7.084, 15.0], [6.004, 8.505, 15.018], [5.994, 9.89, 12.997], [0.004, 11.264, 16.99], [0.02, 1.406, 18.88], [1.957, 2.817, 18.897], [1.961, 4.258, 16.974], [7.968, 11.265, 20.755], [7.982, 1.373, 22.703], [2.015, 2.811, 22.678], [1.993, 4.279, 20.759], [7.964, 5.656, 16.971], [7.982, 7.068, 18.876], [1.987, 8.422, 18.846], [1.965, 9.882, 16.979], [0.006, 5.651, 20.791], [0.023, 7.046, 22.711], [1.983, 8.426, 22.731], [1.967, 9.856, 20.787], [3.991, 11.239, 16.951], [3.972, 1.462, 18.868], [6.032, 2.846, 18.87], [6.028, 4.277, 16.943], [4.021, 11.268, 20.803], [4.004, 1.418, 22.711], [5.975, 2.844, 22.706], [5.995, 4.311, 20.787], [4.022, 5.642, 16.981], [4.002, 7.105, 18.894], [6.003, 8.452, 18.873], [6.025, 9.892, 16.988], [3.987, 5.659, 20.779], [3.972, 7.077, 22.688], [6.008, 8.454, 22.7], [6.024, 9.883, 20.756], [0.007, 11.25, 24.659], [0.022, 1.395, 26.553], [1.957, 2.814, 26.584], [1.966, 4.257, 24.661], [7.97, 11.265, 28.438], [7.984, 1.41, 30.357], [2.023, 2.823, 30.36], [1.994, 4.283, 28.439], [7.967, 5.667, 24.633], [7.983, 7.072, 26.548], [1.989, 8.428, 26.526], [1.97, 9.85, 24.63], [0.007, 5.651, 28.462], [0.027, 7.056, 30.371], [1.993, 8.409, 30.392], [1.967, 9.857, 28.467], [3.988, 11.251, 24.619], [3.971, 1.453, 26.561], [6.033, 2.844, 26.553], [6.023, 4.284, 24.63], [4.019, 11.263, 28.501], [3.999, 1.427, 30.398], [5.966, 2.836, 30.37], [5.995, 4.314, 28.467], [4.02, 5.668, 24.645], [4.002, 7.11, 26.574], [6.001, 8.459, 26.554], [6.019, 9.88, 24.656], [3.986, 5.652, 28.449], [3.971, 7.061, 30.359], [6.0, 8.428, 30.36], [6.023, 9.886, 28.44]]}, "run_times": ["r²SCAN+rVV10 relaxation of a strained layer in VASP, 2 runs (4 to 32 atoms): 65 to 755 s each on 16 vCPUs (AMD EPYC, Intel Xeon).", "r²SCAN and HSE06 levels of a strained layer in VASP, 2 runs (4 to 32 atoms): 246 to 979 s each on 16 vCPUs (AMD EPYC, Intel Xeon).", "r²SCAN levels of a strained layer, without and with spin–orbit coupling, in VASP, 2 runs (4 to 32 atoms): 62 to 618 s each on 16 vCPUs (AMD EPYC, Intel Xeon).", "r²SCAN relaxation of the superlattice in VASP (128 atoms): 2,412 s on 60 vCPUs (Intel Xeon)."]}